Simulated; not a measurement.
{"formula": "Ca8Rh2Ge", "space_group": "Cm", "property": "relaxed structure and formation energy", "method": {"name": "r²SCAN", "program": "dft", "known_error": "On alloys and other crystals with few anions or none in our tests, it missed measured formation enthalpies by 0.05 eV per atom and volumes by 1.5% on average. Its competing phases and elements may have used any of our builds. Put on one zero, their energies agreed within 0.13 meV per atom in nine of ten, but about one magnetic run in fifty ended in another state."}, "notes": ["The hull is built from a list of measured and predicted phases of these elements, in the same method. Most of those were relaxed by a learned potential and then loosely by DFT, which in a few left the potential's cell as it was.", "In our tests the cohesive energies of 22 transition metals missed by 0.4 eV per atom on average, and a compound carries its elements' errors in proportion.", "The states at the Fermi level are averaged over about 0.1 eV.", "A label such as Ca1 counts that element's sites, in the structure's order.", "The formation energy is relative to fcc Ca, fcc Rh and diamond Ge.", "Our list of phases has no other structure of this formula, so none was compared."], "structure": {"cell": {"a": 8.831, "b": 13.181, "c": 5.837, "beta": 106.17}, "sites": [["Ca", "2a", 0, 0, 0], ["Ca", "2a", 0.265, 0, 0.606], ["Ca", "4b", 0.127, 0.2716, 0.7981], ["Ca", "4b", 0.3329, 0.3647, 0.3728], ["Ca", "4b", 0.432, 0.1348, 0.198], ["Rh", "4b", 0.1371, 0.1855, 0.3049], ["Ge", "2a", 0.6282, 0, 0.9286]], "relaxed_in": "r²SCAN", "before_relaxation": {"source": "a calculated one from the Alexandria database", "space_group": "Cm", "cell": {"a": 8.91, "b": 13.23, "c": 5.783, "beta": 105.91}, "sites": [["Ca", "2a", 0, 0, 0], ["Ca", "2a", 0.2606, 0, 0.6076], ["Ca", "4b", 0.1266, 0.2688, 0.8008], ["Ca", "4b", 0.3298, 0.3658, 0.3766], ["Ca", "4b", 0.4316, 0.1339, 0.2045], ["Rh", "4b", 0.134, 0.1851, 0.3052], ["Ge", "2a", 0.6268, 0, 0.9132]]}}, "values": {"formation_energy_eV_per_atom": -0.311, "energy_above_hull_meV_per_atom": 107, "cohesive_energy_eV_per_atom": 3.17, "band_gap_eV": 0.0, "states_at_fermi_level_per_eV_per_atom": 0.66, "unenhanced_sommerfeld_coefficient_mJ_per_K2_per_mol_of_atoms": 1.55, "density_g_per_cm3": 3.05, "volume_Å3_per_atom": 29.66, "magnetic_order": "none", "dimensions_of_bonding": 3, "is_polar": true, "nearest_neighbours_Å": {"Ca–Rh": 2.89, "Ca–Ge": 3.11}, "neighbours": {"Ca1": "2 Rh at 3.07 Å, 1 Ge at 3.19 Å and 10 Ca at 3.45 to 4.07 Å", "Ca2": "2 Rh at 3.04 Å, 1 Ge at 3.24 Å and 6 Ca at 3.60 to 3.80 Å", "Ca3": "1 Ge at 3.11 Å, 2 Rh at 3.12 and 3.15 Å and 8 Ca at 3.49 to 4.04 Å", "Ca4": "2 Rh at 2.89 and 2.90 Å (110° apart), 1 Ge at 3.25 Å and 9 Ca at 3.39 to 4.09 Å", "Ca5": "2 Rh at 2.92 and 2.94 Å, 1 Ge at 3.19 Å and 8 Ca at 3.39 to 3.80 Å", "Rh": "8 Ca at 2.89 to 3.15 Å [square antiprism]", "Ge": "8 Ca at 3.11 to 3.25 Å"}, "lowest_mixture_of_other_formulas": [{"formula": "Ca3Rh", "space_group": "Pnma", "share_of_atoms": 0.727, "formation_energy_eV_per_atom": -0.305, "structure_is_by_analogy": true}, {"formula": "Ca2Ge", "space_group": "Pnma", "share_of_atoms": 0.273, "formation_energy_eV_per_atom": -0.723, "structure_is_from": "the Materials Project"}], "energy_above_that_mixture_meV_per_atom": 107}, "notes_on_the_results": {"notes": ["DFT reaches this structure both by itself and after a learned potential has taken the relaxation's first steps. No distortion of lower symmetry was looked for, except any that an order of spins or orbitals brings, so the crystal may be unstable against one.", "No lower state came from starting with parallel or opposed spins."]}, "run_times": {"relaxation_and_ground_state": ["The learned potential PET-MAD, first guess at the structure, which DFT may not use (11 atoms): 16 s on 4 vCPUs (AMD EPYC).", "r²SCAN single point, 3 runs (11 atoms): from 15 s (96 k-points, light settings) to 32 s (30 k-points, spin-polarised) on 4 vCPUs, summing to 76 s.", "r²SCAN single point, 12 runs (11 atoms): from 11 s to 48 s (both of those: 96 k-points, spin-polarised, light settings) on 16 vCPUs, summing to 4.8 min.", "r²SCAN relaxation, 2 runs (11 atoms): 12 s (54 k-points, 4 steps) and 27 s (135 k-points, 5 steps) on 16 vCPUs (Intel Xeon).", "r²SCAN single point with band energies (11 atoms, 150 k-points, bands at 213 k-points): 39 s on 16 vCPUs (Intel Xeon).", "Together these used 1.7 vCPU-hours."]}}